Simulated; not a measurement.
{"formula": "AgMg2InS4", "space_group": "I-42m", "property": "Seebeck coefficient against doping and temperature", "of": {"carriers": "electrons"}, "method": {"name": "Boltzmann equation at a constant relaxation time, on r²SCAN's bands with spin–orbit coupling", "program": "The DFT code and BoltzTraP2 26.3.1"}, "notes": ["BoltzTraP2 interpolated the bands from 131 k-points that symmetry leaves distinct, and misses further points near the edges by about 1 meV.", "Each mass is that of one parabolic band with as many electrons and the same conductivity or Seebeck coefficient.", "The values without an axis are for grains of all orientations side by side.", "While one sign of carrier conducts, the coefficient depends on how the relaxation time changes with energy, and not on its length. The second set of values has scattering in proportion to the density of states, which in doped crystals missed measurements by more, nearly always falling short, and sometimes had the wrong sign.", "The highest power factor is sought among the dopings of 10¹⁷ to 10²¹ per cm³ that give the coefficient the carriers' own sign, and leave the Fermi level within 0.5 eV of the gap.", "Doping only moves the Fermi level in the static crystal's bands, which is crude at 10²¹ per cm³. Phonon drag and polarons are left out, and whether the crystal can be so doped or so heated isn't calculated.", "The remaining notes are on the crystal's structure and ground state.", "r²SCAN puts Cu's and Ag's filled d levels too high, so such a compound's gap is typically 0.6 to 1.1 eV too narrow, and can close."], "caution": "Some of these results are doubtful; see the notes after them.", "values": {"net_doping_per_cm3": [1e+18, 1e+19, 1e+20, 1e+21], "seebeck_coefficient_microvolt_per_K": {"300 K": [-313, -136, -37, null], "600 K": [-404, -214, -72, null], "900 K": [-460, -266, -104, null]}, "seebeck_coefficient_with_scattering_by_density_of_states_microvolt_per_K": {"300 K": [-263, -97, -16, null], "600 K": [-351, -164, -35, null], "900 K": [-402, -210, -56, null]}, "seebeck_coefficient_by_axis_microvolt_per_K": {"a": {"300 K": [-313, -136, -37, null], "600 K": [-404, -214, -72, null], "900 K": [-459, -266, -104, null]}, "c": {"300 K": [-314, -136, -37, null], "600 K": [-405, -215, -73, null], "900 K": [-461, -267, -106, null]}}, "conductivity_over_relaxation_time_1e18_per_ohm_m_s": {"300 K": [0.11, 1.1, 8.9, null], "600 K": [0.1, 1.0, 8.7, null], "900 K": [0.098, 0.96, 8.4, null]}, "conductivity_over_relaxation_time_by_axis_1e18_per_ohm_m_s": {"a": {"300 K": [0.11, 1.1, 9.1, null], "600 K": [0.11, 1.0, 8.8, null], "900 K": [0.1, 0.98, 8.5, null]}, "c": {"300 K": [0.11, 1.0, 8.6, null], "600 K": [0.1, 0.98, 8.4, null], "900 K": [0.094, 0.92, 8.1, null]}}, "fermi_level_above_the_conduction_band_bottom_eV": {"300 K": [-0.03, 0.06, 0.28, null], "600 K": [-0.11, 0.02, 0.27, null], "900 K": [-0.22, -0.03, 0.26, null]}, "conductivity_mass_in_electron_masses": {"300 K": [0.25, 0.26, 0.32, null], "600 K": [0.27, 0.28, 0.32, null], "900 K": [0.29, 0.29, 0.34, null]}, "seebeck_mass_in_electron_masses": {"300 K": [0.24, 0.25, 0.27, null], "600 K": [0.25, 0.25, 0.27, null], "900 K": [0.26, 0.26, 0.27, null]}, "highest_power_factor_over_relaxation_time_1e10_W_per_m_K2_s": {"300 K": 2.0, "600 K": 5.4, "900 K": 9.6}, "doping_at_that_power_factor_per_cm3": {"300 K": 1e+19, "600 K": 3e+19, "900 K": 6e+19}, "seebeck_coefficient_at_that_power_factor_microvolt_per_K": {"300 K": -131, "600 K": -137, "900 K": -138}, "gap_of_these_bands_eV": 2.2}, "structure": {"cell": {"a": 5.797, "c": 11.238}, "sites": [["Ag", "2a", 0, 0, 0], ["Mg", "4d", 0, 0.5, 0.25], ["In", "2b", 0, 0, 0.5], ["S", "8i", 0.2429, 0.2429, 0.3698]], "relaxed_in": "r²SCAN", "starting_structure": "a calculated one from the Alexandria database"}, "ground_state": {"method": "r²SCAN", "program": "dft", "energy_above_hull_meV_per_atom": 15, "magnetic_order": "none"}, "notes_on_the_results": {"notes": ["The bands have a gap of 2.20 eV, against a gap of 2.22 eV without spin–orbit coupling.", "Within 0.3 eV of their bottom, the conduction bands have minima at Γ (one valley).", "A null Seebeck coefficient at one doping is where the Fermi level would lie over 0.5 eV beyond the gap, which wasn't calculated."], "on_the_method": {"known_error": "In our only tests with gaps over 1 eV in r²SCAN, on three oxides and TiCoSb, whose gaps reach 2.2 eV, it fell short of all 14 measured coefficients, typically by a third."}}, "run_times": {"this_property": ["r²SCAN+SOC single point with band energies, 3 runs (8 atoms, 75 k-points): from 12 s (bands at 27 k-points) to 17 s (bands at 98 k-points) on 16 vCPUs (AMD EPYC), summing to 44 s.", "BoltzTraP2, band interpolation and Boltzmann transport (8 atoms, 10 bands, 131 irreducible k-points): 7 s on 4 vCPUs (AMD EPYC).", "BoltzTraP2, band interpolation and search for valleys (8 atoms, 10 bands, 131 irreducible k-points): 3 s on 4 vCPUs (AMD EPYC).", "Together these used 12 vCPU-minutes."]}}